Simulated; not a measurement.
{"formula": "Cu3TaS4", "space_group": "P-43m", "property": "thermal expansion", "method": {"name": "the quasi-harmonic approximation to first order (Grüneisen's relation), by finite displacements in r²SCAN", "program": "The DFT code for the forces and stresses, with our own scripts for the phonons and their sums", "known_error": "In our test of r²SCAN on 31 insulators without moments, mostly simple and all bonded in three dimensions, the mean coefficient near 300 K was typically 9% from the measured one, and nine in ten were within 20%."}, "notes": ["The phonons are frozen waves at 3 special wavevectors, in supercells of up to 32 atoms, with the crystal pulled and pushed by up to 0.8%.", "The modes and the stiffness are kept as at 0 K, so above 300 K a real crystal's coefficient usually rises further than these do.", "The full quasi-harmonic approximation, which lets the crystal soften as it swells, tends to overshoot in insulators. Here the full approximation takes each frequency as a straight line in the strain. In our test on seven cubic crystals, a fifth to a third of its rise over the first-order value came from that simplification.", "In our test, a finer set of wavevectors typically moved the Grüneisen parameter of a group of modes by under 0.1, but by up to 0.4, and its mean frequency by up to 6%.", "The listed modes are at the volume of 0 K, and their Grüneisen parameters are for pressure from all sides. A single mode's is less sure than a group's, above all at a low frequency.", "Left out are defects, melting and other changes of phase, and any anharmonicity beyond the modes' shift with strain.", "A mean coefficient is over the directions, and at one temperature unless a range is named. The bulk moduli are Reuss's bound. Those at 0 and 300 K are the static lattice's at those temperatures' volumes, so they have only the softening that comes from swelling. The modes are grouped by frequency, and their Grüneisen parameters are weighted by heat capacity. Those, the thermal pressures and any compliances are at the volume of 0 K with zero-point motion, and the mean coefficient is the thermal pressure over three times the modulus there.", "Wavevectors q are in the reciprocal axes of the conventional cell.", "The values leave out spin–orbit coupling.", "The remaining notes are on the crystal's structure and ground state.", "r²SCAN puts Cu's and Ag's filled d levels too high, so such a compound's gap is typically 0.6 to 1.1 eV too narrow, and can close."], "caution": "Some of these results are doubtful; see the notes after them.", "values": {"mean_linear_expansion_at_300_K_1e-6_per_K": 14.4, "mean_linear_expansion_by_temperature_1e-6_per_K": {"100 K": 8.7, "200 K": 13.2, "300 K": 14.4, "400 K": 14.8, "500 K": 15.0, "700 K": 15.2, "1000 K": 15.3, "1300 K": null}, "mean_linear_expansion_from_300_to_1000_K_1e-6_per_K": 15.1, "fully_quasi_harmonic_expansion_at_300_K_1e-6_per_K": 15.4, "mean_gruneisen_parameter_at_300_K": 0.99, "mean_frequency_by_half_of_the_modes_cm-1": {"lower": 110, "upper": 300}, "gruneisen_parameter_by_half_of_the_modes": {"lower": 0.9, "upper": 1.1}, "part_of_mean_expansion_by_half_of_the_modes_1e-6_per_K": {"lower": 7.2, "upper": 7.1}, "thermal_pressure_at_300_K_MPa_per_K": 1.8, "zero_point_swelling_percent_of_volume": 0.62, "volume_at_300_K_Å3_per_atom": 21.03, "density_at_300_K_g_per_cm3": 4.93, "static_bulk_modulus_GPa": 42, "bulk_modulus_at_0_K_GPa": 42, "bulk_modulus_at_300_K_GPa": 40, "heat_capacity_at_constant_pressure_at_300_K_J_per_K_mol_atoms": 22.9, "specific_heat_at_300_K_J_per_g_K": 0.366, "calculated_wavevectors": [{"at": "X", "percent_of_zone": 25.0, "modes_as_cm-1_and_gruneisen_parameter": [[43, 0.3], [43, 0.3], [75, 0.0], [75, 0.0], [85, 1.6], [88, 0.6], [115, 1.6], [115, 1.6], [130, 1.1], [165, 1.6], [179, 1.55], [179, 1.55], [216, 2.08], [216, 2.08], [235, 1.92], [246, 1.25], [246, 1.25], [253, 1.08], [255, 1.17], [260, 0.97], [412, 0.05], [412, 0.05], [419, -0.08], [421, 0.06]]}, {"at": "q = (1/2, 1/4, 0)", "percent_of_zone": 50.0, "modes_as_cm-1_and_gruneisen_parameter": [[52, 0.2], [60, -0.4], [69, 0.8], [79, 0.2], [84, 0.5], [90, 1.1], [118, 1.8], [119, 1.5], [130, 1.2], [161, 1.5], [176, 1.61], [180, 1.56], [212, 2.14], [221, 2.02], [230, 1.93], [246, 1.28], [249, 1.26], [253, 1.14], [257, 1.09], [260, 1.03], [413, 0.05], [415, 0.03], [419, -0.06], [420, 0.05]]}, {"at": "M", "percent_of_zone": 25.0, "modes_as_cm-1_and_gruneisen_parameter": [[44, -2.2], [63, 0.1], [78, 0.4], [78, 0.4], [91, 1.1], [91, 1.1], [119, 2.0], [129, 1.3], [129, 1.3], [153, 1.4], [173, 1.71], [181, 1.57], [208, 2.2], [226, 1.97], [226, 1.97], [245, 1.32], [251, 1.07], [252, 1.23], [260, 1.08], [260, 1.08], [415, 0.07], [417, 0.02], [417, 0.02], [419, -0.06]]}]}, "structure": {"cell": {"a": 5.493}, "sites": [["Cu", "3c", 0, 0.5, 0.5], ["Ta", "1b", 0.5, 0.5, 0.5], ["S", "4e", 0.2576, 0.2576, 0.2576]], "relaxed_in": "r²SCAN", "starting_structure": "a calculated one from the Materials Project"}, "ground_state": {"method": "r²SCAN", "program": "dft", "energy_above_hull_meV_per_atom": 0, "magnetic_order": "none"}, "notes_on_the_results": {"notes": ["The wavevectors were chosen by the learned potentials PET-OMAD and PET-MAD, which give 11.0 and 14.2 × 10⁻⁶/K for the mean coefficient at 300 K, on structures that the potentials relaxed and DFT didn't. In our tests such a set typically missed a denser one's mean coefficient by 1%, and one time in ten by 4%.", "By 1300 K its mean length has changed by over 1.7%, beyond which this first-order theory isn't trusted. At face value, and if the crystal stays solid, its mean coefficient is 15.4 × 10⁻⁶/K at 1300 K, which isn't counted as a result.", "Modes with a negative Grüneisen parameter cancel 4% of what the rest adds to the mean coefficient.", "In DFT the crystal has no imaginary mode at the wavevectors that were calculated for these numbers, near the volume that zero-point motion gives it. It is stable throughout the zone in the learned potentials PET-OMAD, PET-MAD and PET-OMat, on structures that the potentials relaxed and DFT didn't.", "A separate calculation of its harmonic spectrum, by frozen waves, found no imaginary mode at its own wavevectors."]}, "run_times": {"this_property": ["The learned potential PET-OMAD, relaxation, and quasi-harmonic phonons in supercells (8-atom unit cell): 63 s on 4 vCPUs (Intel Xeon).", "The learned potential PET-MAD, relaxation, and quasi-harmonic phonons in supercells (8-atom unit cell): 75 s on 4 vCPUs (Intel Xeon).", "The learned potential PET-OMat, relaxation, and quasi-harmonic phonons in supercells (8-atom unit cell): 61 s on 4 vCPUs (Intel Xeon).", "r²SCAN single point (8 atoms, 128 k-points): 9 s on 4 vCPUs (AMD EPYC).", "r²SCAN single point, 7 runs (8 atoms, 128 k-points): 6 to 11 s each on 4 vCPUs, summing to 56 s.", "r²SCAN single point, 32 runs: from 6 s (16 atoms, 64 k-points) to 71 s (32 atoms, 48 k-points) on 16 vCPUs, summing to 11 min.", "Together these used 3.3 vCPU-hours."]}}